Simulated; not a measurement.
{"formula": "U2Cu4As5", "space_group": "I4/mmm", "property": "magnetic ground state among collinear orders", "method": {"name": "r²SCAN", "program": "dft", "known_error": "On compounds of Ce, Yb and the actinides in our tests, it told rightly whether a magnet has a net moment or is an antiferromagnet in 29 of 41, and gave moments to 30 of 43 that have no magnetic order."}, "notes": ["The moments are spins alone, and a site's is that within a sphere whose radius is about 0.4 of its atom's shortest bond.", "A label such as As3 counts that element's sites, in the structure's order.", "The values with spin–orbit coupling rest on a further run, with no atom moved and the spins started along c. All the others leave it out.", "A partly filled 5f shell has several states in r²SCAN, and a calculation can end in one that is up to 0.1 eV per atom above the lowest, with another gap and another ranking of the magnetic orders. In our tests, r²SCAN's volumes for metals with moments on uranium ran from 4% too small to 7% too large.", "The moments on uranium are the spins alone, without the orbital moment, which opposes the spin and is usually as large or larger. The real moments on uranium, and their order, may be quite different, and in many such metals they vanish.", "DFT can miss strong correlation in the 5f bands of uranium, so the real states at the Fermi level may be quite different.", "r²SCAN can give a metal moments that are too large, or that the real one lacks, and can choose the wrong order."], "caution": "Some of these results are doubtful; see the notes after them.", "structure": {"cell": {"a": 4.003, "c": 24.561}, "sites": [["U", "4e", 0, 0, 0.1572], ["Cu", "8g", 0, 0.5, 0.056], ["As", "2a", 0, 0, 0], ["As", "4d", 0, 0.5, 0.25], ["As", "4e", 0, 0, 0.3817]], "relaxed_in": "r²SCAN", "starting_structure": "a calculated one from the Materials Project"}, "values": {"magnetic_order": "antiferromagnetic", "kind_of_order_is_decided_in_this_method": false, "net_moment_μB_per_formula_unit": 0.0, "site_moments_μB": {"U": [2.26, -2.26], "As3": [0.06, -0.06]}, "with_spin_orbit": {"sizes_of_spin_moments_μB": {"U": 2.07}}, "without_it_on_the_same_k_points": {"sizes_of_spin_moments_μB": {"U": 2.27}}, "list_of_orders_from_another_structure_or_filling": [{"order": "spins opposed in all of the U–U pairs at 3.96 Å, half at 5.39 Å and all at 7.99 Å", "energy_meV_per_magnetic_atom": -1.7}, {"order": "parallel spins", "energy_meV_per_magnetic_atom": 0}, {"order": "spins opposed in all of the U–U pairs at 3.96 Å, half at 5.39 Å and none at 7.99 Å", "energy_meV_per_magnetic_atom": 1.9}, {"order": "spins opposed in 3/4 of the U–U pairs at 3.96 Å, half at 5.39 Å and half at 7.99 Å", "energy_meV_per_magnetic_atom": 15.3}, {"order": "the ground state's order (spins opposed in none of the U–U pairs at 3.96 Å, all at 5.39 Å and all at 7.99 Å)", "energy_meV_per_magnetic_atom": 28}]}, "ground_state": {"method": "r²SCAN", "program": "dft", "energy_above_hull_meV_per_atom": 3}, "notes_on_the_results": {"notes": ["By their coarse meshes of k-points, the list's energies can be several meV off.", "The runs in the list of orders had another structure, spin state or filling of the orbitals than the ground state, so their energies don't measure the coupling of its spins.", "The magnetic order is undecided, since the lowest states are too close to rank with confidence. One of them has a net moment of 4.5 μB per formula unit, and the values are for another. Spins are parallel out to 4.00 Å, and opposed in all of the U–U pairs at 5.36 Å and in none at 5.66 Å. The spins form alternating (001) layers, 4.6 to 7.7 Å apart.", "This is the lowest state found from ten collinear starts. The list's distances and energies, per U, are from rougher runs with fewer k-points, on the structure to which parallel spins first relaxed. With the two compared states relaxed and with the full k-points, this state lies 0.8 meV per U below parallel spins. The order that is lowest in the list ends 32 meV per U above this one. It seems to lack the change of structure that this one has. So that difference may be no coupling of the spins, and the pattern of the opposed spins is in doubt. The list leaves out further states, from +28 up.", "Parallel spins gain 58 meV per U by a distortion that changes the crystal's symmetry, to which an opposed order led, and the comparison allows for that. Much of that gain may come from another filling of the f orbitals, and not from the atoms' moves.", "A distortion to a lower symmetry strains the crystal by up to 0.5%, which is averaged out in the structure that is given."]}}